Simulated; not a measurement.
{"formula": "Na3RuH7", "space_group": "P4_2/mnm", "property": "effective masses", "method": {"name": "r²SCAN without spin–orbit coupling or phonons, as the bare bands' conductivity masses, averaged over each edge's carriers at 300 K", "program": "The DFT code and BoltzTraP2 26.3.1"}, "notes": ["A carrier's mass is the harmonic mean over directions.", "The distance to the next band is the least at one k-point, among the states within 0.1 eV of the edge.", "A density-of-states mass gives the effective density of states at 300 K, and can lie under the conductivity mass where a band isn't parabolic.", "Spin–orbit coupling splits a degenerate valence top, and can make the holes' density-of-states mass lighter.", "Coordinates of k are in the reciprocal axes of the conventional cell.", "The remaining notes are on the crystal's structure and ground state.", "The gap in r²SCAN is typically 20 to 30% too narrow, by our tests."], "caution": "Some of these results are doubtful; see the notes after them.", "values": {"electron_mass_mₑ": 0.81, "electron_masses_by_direction_mₑ": {"in the ab plane": 0.6, "along c": 2.5}, "electron_density_of_states_mass_mₑ": 1.5, "effective_density_of_conduction_states_at_300_K_per_cm3": 4.6e+19, "conduction_bottom_at": "near k = (0, 0, 0.28)", "distance_to_the_next_conduction_band_eV": 0.34, "hole_mass_mₑ": 31, "hole_masses_by_direction_mₑ": {"in the ab plane": 26, "along c": 48}, "hole_density_of_states_mass_mₑ": 27, "effective_density_of_valence_states_at_300_K_per_cm3": 3.5e+21, "valence_top_at": "A", "distance_to_the_next_valence_band_eV": 0.0}, "structure": {"cell": {"a": 9.477, "c": 5.244}, "sites": [["Na", "4f", 0.1158, 0.1158, 0], ["Na", "8i", 0.2003, 0.4663, 0], ["Ru", "4g", 0.2018, 0.7982, 0], ["H", "4g", 0.3248, 0.6752, 0], ["H", "8i", 0.0688, 0.6747, 0], ["H", "8j", 0.2577, 0.2577, 0.207], ["H", "8j", 0.3955, 0.3955, 0.3027]], "relaxed_in": "r²SCAN", "starting_structure": "a measured one, of the deuterated compound, from the Crystallography Open Database"}, "ground_state": {"method": "r²SCAN", "program": "dft", "energy_above_hull_meV_per_atom": 0, "magnetic_order": "none"}, "notes_on_the_results": {"notes": ["The valence band comes within 0.02 eV of its top at a point near k = (0, 0, 0.28) too.", "Two bands meet at the valence top."], "on_the_method": {"known_error": "We have no test on bands as narrow as its holes', whose masses depend strongly on the functional, and whose real carriers often hop as small polarons."}}, "run_times": {"this_property": ["r²SCAN single point with band energies, 6 runs (44 atoms, 24 k-points): from 7 s (bands at 21 k-points) to 36 s (bands at 320 k-points) on 16 vCPUs (AMD EPYC), summing to 2.1 min.", "r²SCAN single point with band energies (44 atoms, 24 k-points, bands at 1 k-point): 10 s on 4 vCPUs (AMD EPYC).", "BoltzTraP2, band interpolation and Boltzmann transport (44 atoms, 10 bands, 336 irreducible k-points): 8 s on 4 vCPUs (AMD EPYC).", "Together these used 34 vCPU-minutes."]}}